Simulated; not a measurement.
{"series": "the step X• + H₂O → X–OH + H (X is the site's own atom), at the dangling bonds in a stack of Al₂O₃ on Si(001)", "what_changes": "the site", "about": "These values are gathered from the members' own records, and the series may have further members that aren't given here. A pair of members is compared in the methods that have both. The methods disagree on it if two put it in opposite orders, each by more than any stated margin, and it's otherwise too close to tell if one is within that margin. Signs are counted likewise. A percentage is null where the mean size is within the margin. Agreement between methods doesn't show that they're right.", "quantities": [{"quantity": "the barrier from the start, in eV", "methods_and_checks": ["Plane-wave PAW DFT, with waves that fade out about a cutoff of 510 eV and end at 561, the one k-point (¼, ¼, ¼) and 0.01 eV of Gaussian smearing. A learned potential proposed each route, and r²SCAN and HSE06 each relaxed its ends and its elastic band, unless a member's note says otherwise. The other hybrids are single points on HSE06's path, and the other functionals on r²SCAN's. Each member has its own lowest route, so the partner atoms can differ, as well as what the series changes. A route has a start and an end. Each is this route's own local minimum, with the reactants or the products side by side, and their lowest form can lie well under it. A site alone was relaxed once from the clean stack's structure, with no search for lower forms. Against 10 measured activation energies of H₂'s reaction with dangling bonds and of the H's loss, with zero-point terms, HSE06 was 0.35 eV off on average (16% of their size). That missed our marks, but beat predicting no change between like cases. The others' mean misses were: HISS 0.36 eV (17%), r²SCAN 0.39 eV (18%). At the Si and Ge of a channel, its barriers counted from H₂ in the gas were on average 0.33 eV too low (21%), and its energies to free an H atom 0.48 eV too high (18%). Some of the measured barriers count from H₂ dissolved in the oxide, which could move that first error by 0.1 eV (6%) either way. Those are all in Si, SiGe, SiC or SiO₂, and no other material's, passivant's or step's energy was checked. On Al₂O₃ on Si(001): The disorder of so small a cell leaves a built-in field of about 0.7 V/nm in the film, in HSE06, which shifts its levels with depth."], "members": [{"member": "a dangling bond on Si, backed by three Si, at H126, 0.5 Å into the Si from interface 2, the lower (001) face of Si under Al₂O₃", "note": "In HSE06 and r²SCAN the H that is given off ends bonded to Si1, and not as a free atom. In HSE06 the program warned that an end may lie above its minimum, which would make the barrier from it too low. In HSE06 the path dips at least 0.12 eV under its start on that side of the top, so the barrier from that dip is higher. In HSE06 the path dips at least 0.07 eV under its end on that side of the top, so the barrier from that dip is higher. In r²SCAN the start reacted as it relaxed, so it was relaxed again with Si8–O256 held apart, at about a learned potential's distance. It is no minimum, and energies that count from it depend on that distance. In r²SCAN the path dips at least 0.16 eV under its start on that side of the top, so the barrier from that dip is higher.", "HSE06": 0.91, "HISS": 1.01, "LC-ωPBE": 1.02, "r²SCAN": 0.82, "r²SCAN+rVV10": 0.82, "RPBE": 0.82}, {"member": "a dangling bond on Si, backed by two Si and one O, at H114, 0.6 Å into the Si from interface 1, the upper (001) face of Si under Al₂O₃", "note": "In HSE06 and r²SCAN the H that is given off ends bonded to Si90, and not as a free atom. In HSE06 and r²SCAN the program warned that an end may lie above its minimum, which would make the barrier from it too low. In HSE06 the path passes a well of at least 0.84 eV, so it is more than one step, and only one of its tops was climbed. In HSE06 the path dips at least 0.84 eV under its start on that side of the top, so the barrier from that dip is higher. In r²SCAN the path passes a well of at least 0.70 eV, so it is more than one step, and only one of its tops was climbed. In r²SCAN the path dips at least 0.70 eV under its start on that side of the top, so the barrier from that dip is higher. The two paths differ in whether Al132–O186 changes, so some of the functionals' spread may come from that.", "HSE06": 0.29, "HISS": 0.42, "LC-ωPBE": 0.54, "r²SCAN+rVV10": 0.26}, {"member": "a dangling bond on Si, backed by two Si and one O, at H120, 0.6 Å into the Si from interface 2, the lower (001) face of Si under Al₂O₃", "note": "In HSE06 the molecule starts bonded to Al145, 0.89 eV under the separated parts, so the barrier from the start includes freeing it from there. In HSE06 and r²SCAN the H that is given off ends bonded to Si5, and not as a free atom. In HSE06 the program warned that an end may lie above its minimum, which would make the barrier from it too low. The two paths differ in whether O227–Al253 changes, so some of the functionals' spread may come from that."}]}, {"quantity": "the top's height over the separated reactants, with the site neutral, any molecule in the gas and any carrier at the band edge of Si, in eV", "methods_and_checks": ["Plane-wave PAW DFT, with waves that fade out about a cutoff of 510 eV and end at 561, the one k-point (¼, ¼, ¼) and 0.01 eV of Gaussian smearing. A learned potential proposed each route, and r²SCAN and HSE06 each relaxed its ends and its elastic band, unless a member's note says otherwise. The other hybrids are single points on HSE06's path, and the other functionals on r²SCAN's. Each member has its own lowest route, so the partner atoms can differ, as well as what the series changes. A route has a start and an end. Each is this route's own local minimum, with the reactants or the products side by side, and their lowest form can lie well under it. A site alone was relaxed once from the clean stack's structure, with no search for lower forms. Against 10 measured activation energies of H₂'s reaction with dangling bonds and of the H's loss, with zero-point terms, HSE06 was 0.35 eV off on average (16% of their size). That missed our marks, but beat predicting no change between like cases. The others' mean misses were: HISS 0.36 eV (17%), r²SCAN 0.39 eV (18%). At the Si and Ge of a channel, its barriers counted from H₂ in the gas were on average 0.33 eV too low (21%), and its energies to free an H atom 0.48 eV too high (18%). Some of the measured barriers count from H₂ dissolved in the oxide, which could move that first error by 0.1 eV (6%) either way. Those are all in Si, SiGe, SiC or SiO₂, and no other material's, passivant's or step's energy was checked. On Al₂O₃ on Si(001): The disorder of so small a cell leaves a built-in field of about 0.7 V/nm in the film, in HSE06, which shifts its levels with depth."], "members": [{"member": "a dangling bond on Si, backed by three Si, at H126, 0.5 Å into the Si from interface 2, the lower (001) face of Si under Al₂O₃", "note": "In HSE06 and r²SCAN the H that is given off ends bonded to Si1, and not as a free atom. In HSE06 the program warned that an end may lie above its minimum, which would make the barrier from it too low. In HSE06 the path dips at least 0.12 eV under its start on that side of the top, so the barrier from that dip is higher. In HSE06 the path dips at least 0.07 eV under its end on that side of the top, so the barrier from that dip is higher. In r²SCAN the start reacted as it relaxed, so it was relaxed again with Si8–O256 held apart, at about a learned potential's distance. It is no minimum, and energies that count from it depend on that distance. In r²SCAN the path dips at least 0.16 eV under its start on that side of the top, so the barrier from that dip is higher.", "HSE06": 0.92, "HISS": 1.04, "LC-ωPBE": 1.11, "r²SCAN": 0.64, "r²SCAN+rVV10": 0.43, "RPBE": 1.15}, {"member": "a dangling bond on Si, backed by two Si and one O, at H114, 0.6 Å into the Si from interface 1, the upper (001) face of Si under Al₂O₃", "note": "In HSE06 and r²SCAN the H that is given off ends bonded to Si90, and not as a free atom. In HSE06 and r²SCAN the program warned that an end may lie above its minimum, which would make the barrier from it too low. In HSE06 the path passes a well of at least 0.84 eV, so it is more than one step, and only one of its tops was climbed. In HSE06 the path dips at least 0.84 eV under its start on that side of the top, so the barrier from that dip is higher. In r²SCAN the path passes a well of at least 0.70 eV, so it is more than one step, and only one of its tops was climbed. In r²SCAN the path dips at least 0.70 eV under its start on that side of the top, so the barrier from that dip is higher. The two paths differ in whether Al132–O186 changes, so some of the functionals' spread may come from that.", "HSE06": 0.32, "HISS": 0.39, "LC-ωPBE": 0.52, "r²SCAN": 0.07, "r²SCAN+rVV10": -0.13, "RPBE": 0.73}, {"member": "a dangling bond on Si, backed by two Si and one O, at H120, 0.6 Å into the Si from interface 2, the lower (001) face of Si under Al₂O₃", "note": "In HSE06 the molecule starts bonded to Al145, 0.89 eV under the separated parts, so the barrier from the start includes freeing it from there. In HSE06 and r²SCAN the H that is given off ends bonded to Si5, and not as a free atom. In HSE06 the program warned that an end may lie above its minimum, which would make the barrier from it too low. The two paths differ in whether O227–Al253 changes, so some of the functionals' spread may come from that.", "LC-ωPBE": 0.9}]}]}